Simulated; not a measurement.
{"formula": "LiFeAs2O7", "space_group": "C2", "property": "magnetic ground state among collinear orders", "method": {"name": "r²SCAN+U (U = 2.5 eV on Fe)", "program": "dft", "known_error": "On oxides and halides with a U in our tests, it told rightly whether a magnet has a net moment or is an antiferromagnet in 158 of 184, missed measured ordered moments by 0.3 μB on average, and gave an order to 10 of 11 that really have none. Its competing phases and elements may have used one too. Put on one zero, their energies agreed within 0.13 meV per atom in nine of ten, but about one magnetic run in fifty ended in another state."}, "notes": ["The moments are spins alone, and a site's is that within a sphere whose radius is about 0.4 of its atom's shortest bond.", "A label such as O2 counts that element's sites, in the structure's order.", "In our tests on oxides, the gap in r²SCAN with a U missed measured ones by 0.5 eV on average, and was about as often too wide as too narrow."], "caution": "Some of these results are doubtful; see the notes after them.", "structure": {"cell": {"a": 6.698, "b": 8.316, "c": 4.759, "beta": 104.14}, "sites": [["Li", "2a", 0, 0, 0], ["Fe", "2a", 0, 0.6231, 0], ["As", "4c", 0.2164, 0.2864, 0.4078], ["O", "2b", 0, 0.2065, 0.5], ["O", "4c", 0.1073, 0.8063, 0.2759], ["O", "4c", 0.169, 0.4666, 0.2564], ["O", "4c", 0.251, 0.6429, 0.8251]], "relaxed_in": "r²SCAN+U (U = 2.5 eV on Fe)", "starting_structure": "a calculated one from the Materials Project"}, "values": {"magnetic_order": "antiferromagnetic", "kind_of_order_is_decided_in_this_method": true, "net_moment_μB_per_formula_unit": 0.0, "site_moments_μB": {"Fe": [4.01, -4.01], "O2": [0.06, -0.06], "O3": [0.07, -0.07], "O4": [0.07, -0.07]}, "list_of_orders": [{"order": "the ground state's order (spins opposed in all of the Fe–Fe pairs at 4.76 Å and none at 5.34 Å)", "energy_meV_per_magnetic_atom": -19.4}, {"order": "spins opposed in none of the Fe–Fe pairs at 4.76 Å and all at 5.34 Å", "energy_meV_per_magnetic_atom": -18.6}, {"order": "spins opposed in none of the Fe–Fe pairs at 4.76 Å and half at 5.34 Å", "energy_meV_per_magnetic_atom": -10.5}, {"order": "spins opposed in all of the Fe–Fe pairs at 4.76 Å and half at 5.34 Å", "energy_meV_per_magnetic_atom": -10.5}, {"order": "parallel spins", "energy_meV_per_magnetic_atom": 0}]}, "ground_state": {"method": "r²SCAN+U", "program": "dft", "energy_above_hull_meV_per_atom": 0}, "notes_on_the_results": {"notes": ["By their coarse meshes of k-points, the list's energies can be several meV off.", "Spins are opposed in all of the Fe–Fe pairs at 4.76 Å and in none at 5.34 Å. The spins form alternating (001) layers, 4.6 Å apart.", "This is the lowest state found from seven collinear starts. The list's distances and energies, per Fe, are from rougher runs with fewer k-points, on the structure relaxed from parallel spins. With the full k-points, and relaxed only where that promised a gain, this state lies 19.4 meV per Fe below parallel spins. Relaxing this order promised next to no gain, so its structure is the one to which the parallel start relaxed. The list leaves out further states, from −2.7 up."]}}